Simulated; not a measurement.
{"material": "amorphous SiO₂/largely crystalline HfO₂ with an oxide layer of 50% Ga and 50% Sr", "family": "dipole layers between amorphous silica and largely crystalline hafnia", "design": {"dopant": "Sr", "codopant": "Ga", "share": 50}, "added_cations_1e14_per_cm2": {"Ga": 3.63, "Sr": 3.63}, "method": "Learned potentials made this structure. NEP89 quenched the two films, and PET-MAD relaxed them, and then, with every mass set to 25 u, melted the middle of the stack at 5000 K, held it at 3200 K for 4.5 ps, cooled it to 1400 K in 9 ps and then to 100 K, and relaxed it. r²SCAN at 500 eV (PAW, Γ point, dipole correction) then relaxed it for up to 12 steps, towards 0.12 eV/Å. Atoms tagged 0 stayed where the potentials put them, and those tagged 2 moved as one body. The undoped stacks' and crystalline oxides' values were calculated beforehand in the DFT code, with the same PAW files. A threshold shift is the vacuum step of a blank, which is the same stack with a layer of HfO₂, less this stack's.", "check_against_measurements": "This method missed its check: for six elements, differences between mean shifts were 0.32 V off, where 0.25 was allowed and predicting no change gives 0.44. That supports a large change's direction, and not its size. The other quantities are unchecked. No measured shift was compared for Ga. Measured with Sr alone, in other stacks: the most negative of five caps of unknown dose (Kirsch et al., Applied Physics Letters, 2008), whose shifts were 0.25 to 0.6 V in size (Sivasubramani et al., VLSI Symposium 2007).", "limits": "There is no silicon channel, gate metal or fixed charge, and the layer was put at the interface by hand. The potentials have no explicit long-range electrostatics. PET-MAD's energies favour large dipoles more than r²SCAN's do, so it probably exaggerates differences between layers. The slab's free faces can set its gap. The melt's height is fixed by an assumed volume for each oxide, which the added thickness mostly repeats.", "note": "This is one small glass. Its step scatters from glass to glass by 0.6 to 1.2 V, depending on the layer, so only the mean of many is a prediction. A state's shares are as the DFT code divides it among the atoms, and another division would give other shares.", "zero_of_the_shifts": "The blank only adds HfO₂ to HfO₂, which should shift nothing, yet its vacuum step lies 0.26 ± 0.05 V from that of the stack with no layer, for an unknown cause. So the zero of these shifts is unsure by about that much, and those from the blank were mostly more negative than the measured ones.", "threshold_shift_of_all_cells_V": {"mean": -0.615, "standard_error": 0.08, "cells": 128, "mean_from_the_stack_with_no_layer": -0.35}, "r2SCAN": {"vacuum_step_hafnia_less_silica_eV": -1.201, "slab_gap_eV": 4.072, "highest_filled_state_shares": {"O": 0.93, "Si": 0.0, "Hf": 0.04, "Sr": 0.01, "Ga": 0.01}, "lowest_empty_state_shares": {"O": 0.39, "Si": 0.0, "Hf": 0.61, "Sr": 0.0, "Ga": 0.0}, "threshold_shift_V": -0.476, "largest_force_left_eV_per_angstrom": 0.074, "dopants": {"Ga": {"effective_coordination_number": 4.07, "oxygen_bond_angstrom": 1.875, "share_of_its_oxygens_on_Si": 0.59, "share_of_its_oxygens_on_Hf": 0.47}, "Sr": {"effective_coordination_number": 5.08, "oxygen_bond_angstrom": 2.533, "share_of_its_oxygens_on_Si": 0.5, "share_of_its_oxygens_on_Hf": 0.56}}, "Si_O_Si_bridges": 41, "oxygens_on_one_Si": 14, "O_O_bonds": 0}, "structure_from_the_learned_potentials": {"cell_angstrom": [10.5, 10.5, 29.0], "elements": "O O O O Si O O Si Si Si O O Si O O O O Si Si O O O O O Si Si O Si O O O O O Si Si Si O Si Si Si Si O O O O O O Si O O O O O O O O O O Si Si Si O O Si O O Si O O O Si O O O Hf O O Hf O O O Hf O O Hf O Hf Hf O O O O Hf Hf Hf O O O Hf Hf O O O O O O O Hf Hf Hf Hf O O Hf Hf O O O O Hf O O Hf Hf O Hf O Hf O O O Hf O O O O O O Hf O O O O O O O Sr Ga Ga O Ga O O O Sr Sr O O O Ga Sr O", "tags": "010010111110011101101110100110101000000001110010011010100001000001101110212112121222212221121112211222222211111112221111121121121212121222221211111111111111111111", "positions_angstrom": [[6.782, 2.084, 7.716], [5.477, 1.99, 15.769], [2.41, 1.189, 8.513], [6.141, 0.869, 5.476], [5.658, 7.385, 14.416], [6.708, 7.78, 6.744], [6.749, 6.8, 10.626], [10.11, 0.382, 12.02], [10.481, 5.396, 10.03], [7.407, 0.566, 13.398], [2.779, 3.662, 12.519], [4.824, 8.987, 5.597], [7.979, 6.825, 7.162], [4.75, 2.054, 12.157], [4.43, 6.137, 10.254], [0.6, 6.826, 10.664], [10.348, 5.186, 8.398], [2.678, 0.346, 9.898], [8.242, 7.066, 10.054], [9.706, 1.882, 8.118], [1.99, 1.219, 11.025], [0.44, 9.438, 11.934], [8.889, 5.609, 10.422], [5.014, 4.557, 7.913], [5.345, 0.85, 11.241], [10.426, 5.354, 6.782], [1.465, 5.712, 6.33], [10.349, 7.889, 11.729], [2.151, 9.36, 9.534], [2.702, 5.34, 8.608], [0.516, 4.087, 10.757], [10.083, 3.88, 6.226], [10.156, 7.173, 13.147], [9.359, 0.531, 8.953], [7.016, 2.098, 6.103], [4.957, 0.007, 6.204], [5.346, 5.989, 5.654], [6.513, 0.741, 8.573], [1.21, 9.049, 8.236], [5.143, 7.518, 6.264], [9.977, 2.309, 6.572], [8.907, 8.198, 10.982], [8.893, 1.917, 16.083], [5.168, 6.343, 15.549], [9.336, 6.486, 6.287], [7.905, 10.429, 8.591], [4.165, 0.009, 10.544], [2.366, 6.455, 7.481], [0.948, 1.643, 6.237], [6.183, 0.036, 12.363], [6.275, 1.334, 10.047], [7.331, 5.355, 7.352], [2.832, 1.882, 15.795], [8.602, 1.874, 5.763], [4.018, 3.567, 10.144], [1.222, 7.476, 8.026], [6.362, 3.542, 5.703], [3.753, 7.246, 7.127], [2.174, 0.802, 6.917], [5.514, 6.173, 11.457], [5.979, 4.816, 6.633], [10.334, 9.829, 8.512], [5.356, 10.391, 7.802], [4.13, 4.898, 9.229], [1.809, 9.721, 6.889], [5.435, 7.029, 12.831], [4.201, 3.545, 11.775], [3.577, 0.885, 6.096], [9.576, 0.831, 10.532], [5.421, 4.632, 12.058], [4.145, 2.556, 16.474], [8.545, 7.534, 8.482], [7.562, 5.58, 21.697], [7.523, 6.596, 17.713], [2.31, 6.7, 21.994], [2.295, 7.144, 19.758], [9.402, 4.157, 19.482], [9.312, 1.448, 21.995], [2.44, 9.39, 16.069], [7.559, 8.107, 21.505], [2.53, 4.355, 19.408], [4.06, 4.116, 23.094], [4.052, 2.859, 21.511], [5.81, 8.072, 23.457], [2.309, 1.451, 21.995], [9.096, 9.374, 19.036], [5.812, 6.698, 21.989], [4.059, 9.365, 23.092], [2.312, 5.266, 23.524], [0.642, 1.543, 17.605], [2.258, 6.422, 16.012], [0.557, 8.106, 21.508], [7.484, 8.044, 19.246], [2.374, 0.254, 17.514], [4.078, 3.118, 19.478], [5.813, 5.264, 23.518], [0.558, 2.857, 21.513], [4.044, 6.901, 17.805], [5.761, 0.246, 18.448], [5.811, 1.448, 21.994], [9.311, 2.821, 23.466], [2.308, 8.073, 23.463], [5.81, 0.012, 23.52], [2.311, 0.014, 23.522], [4.06, 0.334, 21.702], [7.56, 2.856, 21.51], [5.784, 4.13, 19.042], [9.315, 5.42, 17.777], [7.63, 3.006, 19.335], [0.628, 2.934, 19.314], [4.226, 8.072, 19.45], [5.804, 6.897, 19.878], [8.802, 10.453, 12.905], [0.56, 9.362, 23.093], [7.561, 9.361, 23.091], [9.311, 0.011, 23.522], [0.73, 4.28, 17.68], [1.292, 9.713, 18.724], [5.936, 9.403, 19.846], [9.302, 0.58, 17.661], [9.169, 6.905, 19.851], [7.561, 0.332, 21.704], [2.162, 5.814, 17.967], [6.088, 5.165, 17.068], [9.309, 8.07, 23.46], [0.274, 8.232, 19.443], [7.783, 4.036, 17.598], [7.562, 4.114, 23.09], [5.758, 1.704, 19.933], [9.309, 5.264, 23.52], [6.795, 4.371, 15.361], [0.561, 4.113, 23.097], [2.319, 1.773, 19.842], [5.809, 2.824, 23.462], [4.123, 1.676, 17.914], [0.561, 0.33, 21.702], [0.562, 5.578, 21.704], [2.309, 2.823, 23.467], [9.312, 6.697, 21.991], [4.052, 8.108, 21.508], [9.44, 1.659, 19.691], [4.059, 5.582, 21.703], [7.445, 1.342, 18.102], [9.637, 5.399, 15.804], [4.62, 8.587, 14.78], [7.248, 7.674, 14.671], [8.382, 5.543, 13.766], [7.623, 9.112, 15.818], [1.336, 2.784, 11.682], [7.423, 2.164, 13.588], [7.298, 2.594, 15.413], [9.341, 9.542, 16.294], [0.238, 1.713, 12.788], [6.784, 9.214, 17.472], [0.346, 7.754, 15.388], [4.222, 0.365, 14.245], [6.879, 10.428, 14.789], [3.984, 9.682, 18.232], [4.123, 4.077, 16.998], [3.567, 7.708, 16.097], [0.477, 3.049, 15.528], [0.408, 6.918, 17.909]]}, "structure_after_r2SCAN": {"cell_angstrom": [10.5, 10.5, 29.0], "elements": "O O O O Si O O Si Si Si O O Si O O O O Si Si O O O O O Si Si O Si O O O O O Si Si Si O Si Si Si Si O O O O O O Si O O O O O O O O O O Si Si Si O O Si O O Si O O O Si O O O Hf O O Hf O O O Hf O O Hf O Hf Hf O O O O Hf Hf Hf O O O Hf Hf O O O O O O O Hf Hf Hf Hf O O Hf Hf O O O O Hf O O Hf Hf O Hf O Hf O O O Hf O O O O O O Hf O O O O O O O Sr Ga Ga O Ga O O O Sr Sr O O O Ga Sr O", "tags": "010010111110011101101110100110101000000001110010011010100001000001101110212112121222212221121112211222222211111112221111121121121212121222221211111111111111111111", "positions_angstrom": [[6.782, 2.084, 7.716], [5.197, 2.009, 15.474], [2.41, 1.189, 8.513], [6.141, 0.869, 5.476], [5.426, 7.397, 14.269], [6.708, 7.78, 6.744], [6.778, 6.815, 10.694], [10.061, 0.368, 12.034], [10.485, 5.408, 10.027], [7.329, 0.559, 13.342], [2.765, 3.648, 12.517], [4.824, 8.987, 5.597], [7.979, 6.825, 7.162], [4.757, 2.073, 12.128], [4.454, 6.189, 10.15], [0.604, 6.843, 10.644], [10.348, 5.186, 8.398], [2.674, 0.347, 9.894], [8.243, 7.081, 10.05], [9.706, 1.882, 8.118], [1.996, 1.206, 11.04], [0.419, 9.431, 11.989], [8.895, 5.628, 10.418], [5.014, 4.557, 7.913], [5.346, 0.874, 11.202], [10.426, 5.354, 6.782], [1.465, 5.712, 6.33], [10.315, 7.892, 11.699], [2.146, 9.36, 9.537], [2.702, 5.34, 8.608], [0.528, 4.1, 10.755], [10.083, 3.88, 6.226], [10.01, 7.11, 13.052], [9.359, 0.531, 8.953], [7.016, 2.098, 6.103], [4.957, 0.007, 6.204], [5.346, 5.989, 5.654], [6.513, 0.741, 8.573], [1.21, 9.049, 8.236], [5.143, 7.518, 6.264], [9.977, 2.309, 6.572], [8.92, 8.256, 10.906], [8.665, 1.851, 15.976], [4.888, 6.309, 15.326], [9.336, 6.486, 6.287], [7.905, 10.429, 8.591], [4.164, 0.029, 10.514], [2.366, 6.455, 7.481], [0.948, 1.643, 6.237], [6.179, -0.001, 12.255], [6.262, 1.388, 10.015], [7.331, 5.355, 7.352], [2.547, 1.83, 15.57], [8.602, 1.874, 5.763], [4.001, 3.589, 10.156], [1.222, 7.476, 8.026], [6.362, 3.542, 5.703], [3.753, 7.246, 7.127], [2.174, 0.802, 6.917], [5.457, 6.223, 11.4], [5.979, 4.816, 6.633], [10.334, 9.829, 8.512], [5.356, 10.391, 7.802], [4.13, 4.898, 9.229], [1.809, 9.721, 6.889], [5.167, 7.136, 12.68], [4.192, 3.563, 11.785], [3.577, 0.885, 6.096], [9.57, 0.82, 10.535], [5.384, 4.692, 12.033], [3.87, 2.531, 16.212], [8.545, 7.534, 8.482], [7.257, 5.51, 21.448], [7.228, 6.519, 17.468], [2.006, 6.629, 21.744], [1.963, 7.152, 19.482], [9.094, 4.075, 19.229], [9.008, 1.377, 21.746], [2.249, 9.416, 15.874], [7.255, 8.036, 21.256], [2.236, 4.308, 19.175], [3.756, 4.045, 22.844], [3.747, 2.789, 21.261], [5.506, 8.002, 23.207], [2.005, 1.38, 21.746], [8.69, 9.314, 18.905], [5.508, 6.628, 21.739], [3.755, 9.294, 22.842], [2.008, 5.195, 23.274], [0.404, 1.646, 17.383], [1.978, 6.438, 15.8], [0.253, 8.035, 21.258], [7.146, 7.958, 19.018], [2.053, 0.298, 17.309], [3.792, 3.066, 19.227], [5.509, 5.193, 23.268], [0.254, 2.786, 21.263], [3.763, 6.898, 17.57], [5.44, 0.17, 18.25], [5.507, 1.378, 21.744], [9.007, 2.75, 23.216], [2.003, 8.002, 23.214], [5.506, -0.058, 23.271], [2.007, -0.056, 23.272], [3.755, 0.263, 21.452], [7.255, 2.786, 21.26], [5.49, 4.064, 18.797], [9.012, 5.349, 17.543], [7.335, 2.892, 19.077], [0.361, 2.935, 19.071], [3.923, 8.025, 19.231], [5.493, 6.812, 19.643], [8.76, 10.442, 12.922], [0.256, 9.291, 22.843], [7.257, 9.29, 22.841], [9.007, -0.06, 23.273], [0.443, 4.301, 17.458], [0.596, 9.757, 18.16], [5.618, 9.332, 19.644], [9.133, 0.489, 17.535], [8.878, 6.838, 19.596], [7.257, 0.261, 21.454], [1.848, 5.808, 17.728], [5.792, 5.114, 16.83], [9.005, 7.999, 23.21], [-0.091, 8.206, 19.182], [7.473, 3.932, 17.353], [7.258, 4.044, 22.841], [5.447, 1.649, 19.693], [9.005, 5.193, 23.27], [6.537, 4.348, 15.14], [0.257, 4.042, 22.847], [2.037, 1.678, 19.56], [5.505, 2.753, 23.212], [3.878, 1.647, 17.642], [0.257, 0.259, 21.453], [0.258, 5.508, 21.454], [2.005, 2.753, 23.218], [9.008, 6.627, 21.741], [3.748, 8.038, 21.258], [9.178, 1.592, 19.475], [3.755, 5.512, 21.453], [7.176, 1.178, 17.923], [9.352, 5.316, 15.586], [4.427, 8.618, 14.663], [7.015, 7.648, 14.507], [8.136, 5.514, 13.585], [7.316, 9.069, 15.695], [1.327, 2.774, 11.668], [7.371, 2.161, 13.469], [7.084, 2.574, 15.29], [9.02, 9.451, 16.186], [0.208, 1.706, 12.774], [6.337, 9.067, 17.264], [0.075, 7.8, 15.253], [3.906, 0.331, 14.015], [6.696, 10.456, 14.698], [3.522, 9.729, 18.24], [3.814, 4.049, 16.75], [3.298, 7.717, 15.884], [0.175, 3.022, 15.293], [0.074, 6.893, 17.66]]}, "run_times": ["melt and quench of 2 cells with the learned potential PET-MAD, 64 runs (162 atoms): 2,303 to 5,479 s each on 4 vCPUs (AMD EPYC, Intel Xeon).", "r²SCAN relaxation, 128 runs (162 atoms): 106 to 926 s each on 16 vCPUs (AMD EPYC, Intel Xeon).", "HSE06 single point, 4 runs (162 atoms): 407 to 569 s each on 16 vCPUs (AMD EPYC)."]}